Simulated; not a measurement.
{"formula": "CrTiO3", "space_group": "P1", "property": "dielectric response", "method": {"name": "r²SCAN+U (U = 1 eV on Cr and 1.4 eV on Ti) finite displacements for the vibrations and the Born charges, by forces and Berry phases, and HSE06 perturbation theory for the electronic permittivity, at 0 K, in its magnetic order", "program": "dft", "known_error": "In our tests of this method on magnetic insulators in which HSE06 gave a value, most of them with a U, the electronic permittivity was typically 5% from the measured one (12 crystals, whose mean errors reached 10%), and the static one typically 7% (15, many measured at room temperature, whose mean errors reached 21%)."}, "notes": ["Perturbation theory here doesn't take r²SCAN with spin, so the electronic permittivity is HSE06's, on the same structure.", "The indices and the reflectance, at normal incidence, hold well below the gap and above the vibrations, and the polarisability is by Clausius and Mossotti's relation. A single permittivity is a mean over directions, and the single index and the reflectance follow from the mean electronic permittivity. The principal indices are listed lowest first, and the birefringence is their spread.", "Tensors have x along a and y in the plane of a and b, and a Born tensor is that of the atom at its site's listed position, with a row for each direction of the field. An element's sites are numbered in the structure's order.", "The listed frequencies are harmonic, at Γ and transverse, with each degenerate set given once. Stability away from Γ wasn't calculated.", "The static permittivity is for a cell that keeps its shape, so it leaves out any part from a piezoelectric strain.", "The remaining notes are on the crystal's structure and ground state.", "The crystal's structure is within 0.1 Å of space group P-1.", "In our tests on oxides, the gap in r²SCAN with a U missed measured ones by 0.5 eV on average, and was about as often too wide as too narrow.", "r²SCAN+U can choose the wrong magnetic order, or give one to a crystal that really has none.", "With a U, an order of the d orbitals can distort a crystal far more than it really does."], "caution": "Some of these results are doubtful; see the notes after them.", "structure": {"cell": {"a": 5.044, "b": 5.051, "c": 5.416, "alpha": 63.62, "beta": 63.24, "gamma": 60.21}, "sites": [["Cr", "1a", 0, 0, 0], ["Cr", "1a", 0.3109, 0.3073, 0.0706], ["Ti", "1a", 0.5062, 0.5144, 0.4756], ["Ti", "1a", 0.8122, 0.7907, 0.5949], ["O", "1a", 0.0923, 0.4006, 0.791], ["O", "1a", 0.2106, 0.92, 0.2779], ["O", "1a", 0.3939, 0.7096, 0.7894], ["O", "1a", 0.5988, 0.2077, 0.288], ["O", "1a", 0.7102, 0.1048, 0.7897], ["O", "1a", 0.9134, 0.6061, 0.2704]], "relaxed_in": "r²SCAN+U (U = 1 eV on Cr and 1.4 eV on Ti)", "starting_structure": "a calculated one from the Open Quantum Materials Database"}, "values": {"static_permittivity": 14.3, "electronic_permittivity": 5.96, "ionic_permittivity": 8.36, "refractive_index": 2.44, "principal_refractive_indices": [2.379, 2.415, 2.525], "birefringence": 0.146, "reflectance_below_the_gap": 0.175, "electronic_polarisability_Å3_per_formula_unit": 7.62, "static_permittivity_tensor": [[13.3, -0.2, 0.8], [-0.2, 15.1, 0.5], [0.8, 0.5, 14.5]], "electronic_permittivity_tensor": [[6.36, 0.04, -0.08], [0.04, 5.81, 0.05], [-0.08, 0.05, 5.69]], "born_charges_e": [{"site": "Cr1", "mean": 3.41, "tensor": [[3.47, 0.23, 0.31], [-0.22, 3.33, -0.1], [-0.02, 0, 3.44]]}, {"site": "Cr2", "mean": 3.35, "tensor": [[3.12, 0.33, -0.28], [-0.16, 3.49, -0.03], [-0.01, 0, 3.46]]}, {"site": "Ti1", "mean": 3.67, "tensor": [[3.3, 0.9, 0.61], [0.98, 4.04, 0.57], [0.62, 0.55, 3.66]]}, {"site": "Ti2", "mean": 3.58, "tensor": [[3.36, -1.14, -0.21], [-0.77, 3.72, -0.41], [-0.12, -0.39, 3.67]]}, {"site": "O1", "mean": -2.36, "tensor": [[-2.56, -0.16, 0], [0.04, -2.08, 0.93], [-0.3, 1.09, -2.45]]}, {"site": "O2", "mean": -1.96, "tensor": [[-2.14, 0, -0.34], [-0.12, -1.58, 0.64], [-0.21, 0.87, -2.16]]}, {"site": "O3", "mean": -2.41, "tensor": [[-2.13, -0.08, 0.89], [-0.12, -2.58, 0.06], [0.85, -0.23, -2.51]]}, {"site": "O4", "mean": -2.68, "tensor": [[-2.41, 0.18, -0.67], [-0.21, -3.19, -0.71], [-0.75, -0.83, -2.44]]}, {"site": "O5", "mean": -2.2, "tensor": [[-1.97, 0.04, -0.93], [0.26, -2.45, -0.22], [-0.9, -0.55, -2.18]]}, {"site": "O6", "mean": -2.41, "tensor": [[-2.04, -0.3, 0.63], [0.32, -2.72, -0.72], [0.83, -0.52, -2.49]]}], "infrared_active_frequencies_cm-1": [227, 265, 273, 280, 288, 294, 305, 331, 346, 371, 385, 388, 395, 409, 421, 454, 461, 479, 491, 505, 514, 551, 570, 572, 574, 596, 651], "permittivity_that_each_adds": [0.21, 0.46, 0.31, 0.09, 0.06, 0.08, 0.06, 0.11, 0.42, 0.38, 0.05, 0.12, 0.46, 0.08, 0.05, 0.9, 0.82, 2.05, 0.32, 0.53, 0.32, 0.12, 0.07, 0.16, 0.05, 0.07, 0.03], "other_optical_frequencies_cm-1": [], "highest_polar_longitudinal_frequency_cm-1": 734}, "ground_state": {"method": "r²SCAN+U", "program": "dft", "energy_above_hull_meV_per_atom": 23, "magnetic_order": "antiferromagnetic"}, "notes_on_the_results": {"notes": ["Of the 8.36 that the ions add to the mean permittivity, 2.05 comes from the vibration at 479 cm⁻¹ (kinetic energy 78% O and 16% Cr), 0.90 from that at 454 cm⁻¹ (88% O and 10% Cr) and 0.82 from that at 461 cm⁻¹ (79% O and 16% Cr). The lowest vibration that adds 0.1 or more is at 227 cm⁻¹ (74% Ti and 22% Cr), and adds 0.21. The polar vibrations' mean frequency, weighted by what each adds and taken over inverse squares, is 396 cm⁻¹.", "The lowest optical vibration's kinetic energy is 74% Ti and 22% Cr, and the highest one's 99% O.", "Where the gap without exact exchange is narrow or closed, as it is here, HSE06's electronic permittivity can be far off.", "For comparison, the crystal was relaxed again and calculated wholly in PBEsol, with a U of 2.8 eV on Cr and 4 eV on Ti. Its volume there is 0.4% larger. Its gap on the k-mesh is then 2.01 eV. That gives a mean electronic permittivity of 6.22 and a static one of 13.9, with the lowest vibration at 226 cm⁻¹. That relaxation, and any run in PBEsol with phonons or Berry phases, count in this record's times, but not in its values.", "The remaining notes are on the crystal's structure and ground state.", "The crystal's relaxation began in space group R-3 with 10 atoms in the primitive cell, and didn't keep that symmetry.", "The lowest calculated mixture of competing phases rests on the fitted energy of Cr, with which that metal's compounds are usually off by 0.1 eV for each of its atoms, and seldom by over 0.3. Alloys and other metal-rich compounds of Cr are left out in r²SCAN+U, and one of them might lower the mixture."]}, "run_times": {"this_property": ["r²SCAN+U finite-difference Γ-point phonons with their ground state (20 atoms, 108 k-points, spin-polarised): 44 min on 16 vCPUs (AMD EPYC).", "r²SCAN+U single point with Berry-phase polarisation, 61 runs (20 atoms, 280 k-points, spin-polarised): 51 s to 2.2 min each on 16 vCPUs, summing to 83 min.", "HSE06 single point (20 atoms, 48 k-points, spin-polarised): 13 min on 16 vCPUs (AMD EPYC).", "HSE06 DFPT permittivity and Born charges with their ground state (20 atoms, 48 k-points, further k-points of its own for the field's response, spin-polarised): 6.1 min on 32 vCPUs (AMD EPYC).", "PBEsol+U single point, 4 runs (20 atoms, spin-polarised): from 12 s (24 k-points, light settings) to 43 s (60 k-points) on 4 vCPUs (AMD EPYC), summing to 1.8 min.", "PBEsol+U search for the lowest filling of the orbitals, 2 runs (20 atoms, 18 k-points, spin-polarised, light settings): 17 to 96 s each on 4 vCPUs (AMD EPYC).", "PBEsol+U relaxation, 2 runs (20 atoms, spin-polarised): 42 s (210 k-points, 2 steps) and 47 s (60 k-points, 9 steps) on 16 vCPUs (AMD EPYC).", "PBEsol+U single point with band energies, 3 runs (20 atoms, 210 k-points, spin-polarised): from 30 s (bands at 15 k-points) to 55 s (bands at 133 k-points) on 16 vCPUs (AMD EPYC), summing to 2.0 min.", "PBEsol+U DFPT Γ-point phonons, permittivity and Born charges with their ground state (20 atoms, 80 k-points, further k-points of its own for the field's response, spin-polarised): 5.6 min on 16 vCPUs (AMD EPYC).", "Together these used 43 vCPU-hours."]}}